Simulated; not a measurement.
{"formula": "RbBa2TaO5", "space_group": "Immm", "property": "spin–orbit splittings at the band edges", "method": {"name": "r²SCAN with spin–orbit coupling", "program": "dft", "known_error": "In our tests on 11 semiconductors with no atom heavier than tellurium, r²SCAN's split-off energies were typically 5% under the measured ones (in Carrier and Wei, arXiv:cond-mat/0403409), while its gaps are usually too narrow, and its spin splittings have had only one test against measurement (Sakano et al., arXiv:1205.3005)."}, "notes": ["The bands, and so the gap, were made self-consistent with spin–orbit coupling, with no atom moved.", "The crystal has an inversion, which with time reversal keeps every level twofold, so no band's spins are split.", "Coordinates of k are in the reciprocal axes of the conventional cell.", "The remaining notes are on the crystal's structure and ground state.", "In a wide-gap oxide of Ti, V, Nb, Ta, Mo or W, the gap in r²SCAN is typically 0 to 15% below the measured edge of absorption, by our tests."], "structure": {"cell": {"a": 4.059, "b": 6.529, "c": 12.078}, "sites": [["Rb", "2a", 0, 0, 0], ["Ba", "4j", 0.5, 0, 0.274], ["Ta", "2c", 0.5, 0.5, 0], ["O", "2d", 0.5, 0, 0.5], ["O", "8l", 0, 0.2086, 0.3785]], "relaxed_in": "r²SCAN", "starting_structure": "a guess, made by putting other elements into another crystal's structure, and relaxing or resizing it with learned potentials"}, "values": {"r²SCAN_gap_without_the_coupling_eV": 3.76, "r²SCAN_gap_with_the_coupling_eV": 3.75, "valence_top_at": "near k = (0, 0.22, 0)", "conduction_bottom_at": "zone-boundary point k = (0, 0, 1)", "valence_spin_splitting_meV": 0, "valence_spin_splitting_coefficient_α_eV_Å": 0, "conduction_spin_splitting_meV": 0, "conduction_spin_splitting_coefficient_α_eV_Å": 0}, "ground_state": {"method": "r²SCAN", "program": "dft", "energy_above_hull_meV_per_atom": 4, "magnetic_order": "none"}, "notes_on_the_results": {"notes": ["Without the coupling, neither edge is a threefold level that lies clear of the other bands, so no split-off energy is given."]}, "run_times": {"this_property": ["r²SCAN+SOC single point with band energies (9 atoms, 72 k-points, with a search for the band edges over many further k-points): 17 s on 16 vCPUs (Intel Xeon)."]}}